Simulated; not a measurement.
{"material": "amorphous SiO₂/largely crystalline HfO₂ with an oxide layer of 75% Mo and 25% La", "family": "dipole layers between amorphous silica and largely crystalline hafnia", "design": {"dopant": "Mo", "codopant": "La", "share": 25}, "added_cations_1e14_per_cm2": {"La": 1.81, "Mo": 5.44}, "method": "Learned potentials made this structure. NEP89 quenched the two films, and PET-MAD relaxed them, and then, with every mass set to 25 u, melted the middle of the stack at 5000 K, held it at 3200 K for 4.5 ps, cooled it to 1400 K in 9 ps and then to 100 K, and relaxed it. r²SCAN at 500 eV (PAW, Γ point, dipole correction) then relaxed it for up to 12 steps, towards 0.12 eV/Å. Atoms tagged 0 stayed where the potentials put them, and those tagged 2 moved as one body. The undoped stacks' and crystalline oxides' values were calculated beforehand in the DFT code, with the same PAW files. A threshold shift is the vacuum step of a blank, which is the same stack with a layer of HfO₂, less this stack's.", "check_against_measurements": "This method missed its check: for six elements, differences between mean shifts were 0.32 V off, where 0.25 was allowed and predicting no change gives 0.44. That supports a large change's direction, and not its size. The other quantities are unchecked. No measured shift was compared for Mo.", "limits": "There is no silicon channel, gate metal or fixed charge, and the layer was put at the interface by hand. The potentials have no explicit long-range electrostatics. PET-MAD's energies favour large dipoles more than r²SCAN's do, so it probably exaggerates differences between layers. The slab's free faces can set its gap. The melt's height is fixed by an assumed volume for each oxide, which the added thickness mostly repeats.", "note": "This is one small glass. Its step scatters from glass to glass by 0.6 to 1.2 V, depending on the layer, so only the mean of many is a prediction. A state's shares are as the DFT code divides it among the atoms, and another division would give other shares.", "zero_of_the_shifts": "The blank only adds HfO₂ to HfO₂, which should shift nothing, yet its vacuum step lies 0.26 ± 0.05 V from that of the stack with no layer, for an unknown cause. So the zero of these shifts is unsure by about that much, and those from the blank were mostly more negative than the measured ones.", "threshold_shift_of_all_cells_V": {"mean": -0.326, "standard_error": 0.084, "cells": 125, "mean_from_the_stack_with_no_layer": -0.053}, "r2SCAN": {"vacuum_step_hafnia_less_silica_eV": -0.996, "slab_gap_eV": 3.221, "highest_filled_state_shares": {"Si": 0.0, "O": 0.96, "Hf": 0.04, "Mo": 0.0, "La": 0.0}, "lowest_empty_state_shares": {"Si": 0.0, "O": 0.4, "Hf": 0.02, "Mo": 0.55, "La": 0.03}, "threshold_shift_V": -0.245, "largest_force_left_eV_per_angstrom": 0.273, "dopants": {"La": {"effective_coordination_number": 5.76, "oxygen_bond_angstrom": 2.428, "share_of_its_oxygens_on_Si": 0.0, "share_of_its_oxygens_on_Hf": 0.42}, "Mo": {"effective_coordination_number": 3.78, "oxygen_bond_angstrom": 1.774, "share_of_its_oxygens_on_Si": 0.12, "share_of_its_oxygens_on_Hf": 0.38}}, "Si_O_Si_bridges": 46, "oxygens_on_one_Si": 4, "O_O_bonds": 0}, "structure_from_the_learned_potentials": {"cell_angstrom": [10.5, 10.5, 31.0], "elements": "Si Si O O O O Si Si O Si Si Si O O Si O O O O O Si Si Si O Si Si O O Si Si O Si O O O O O Si Si O O O O O O O O O O O Si O Si O O O Si O O O Si O O O O O O O O Si Si O O O O O Hf Hf Hf O O O Hf O O O O O Hf O Hf O Hf O O O O Hf O O Hf O Hf Hf Hf O O Hf Hf O Hf O O O O O Hf O O O O O Hf Hf Hf O Hf O Hf O O O O O O Hf O O O O O Hf O Hf O O O O O Mo O O O O O Mo O O O Mo O Mo O La O O La O O O O Mo Mo", "tags": "11101110100010000010101010011111000100001110011001001010010111100110010111211111121212222121212112221222111211222212111221212112221111222222112111111111111111111111111111111", "positions_angstrom": [[3.028, 0.147, 12.221], [8.006, 1.147, 9.392], [2.054, 5.752, 9.837], [2.651, 1.291, 7.432], [2.074, 10.331, 10.956], [6.95, 10.248, 12.184], [3.884, 7.995, 12.475], [8.625, 1.405, 6.323], [8.28, 2.091, 12.996], [2.862, 2.906, 7.363], [1.826, 6.92, 8.716], [10.411, 3.842, 6.273], [3.262, 6.661, 13.156], [6.499, 3.457, 7.596], [7.624, 4.631, 7.64], [4.256, 3.054, 6.441], [7.015, 5.874, 6.816], [8.949, 10.359, 5.9], [5.508, 8.044, 12.575], [7.37, 8.236, 5.774], [5.756, 0.806, 12.494], [3.783, 0.12, 7.47], [2.742, 4.318, 10.161], [3.461, 9.398, 6.439], [6.974, 8.58, 12.054], [7.291, 8.768, 8.981], [8.755, 1.414, 7.966], [9.676, 1.673, 18.347], [9.342, 2.174, 11.732], [7.641, 3.934, 10.434], [5.665, 2.411, 12.32], [3.19, 5.173, 13.831], [2.096, 7.242, 5.569], [6.136, 8.044, 8.091], [7.091, 1.838, 5.837], [2.085, 4.147, 13.175], [9.135, 4.276, 7.186], [0.604, 6.722, 6.057], [6.324, 7.329, 6.627], [3.176, 3.6, 8.821], [2.656, 1.581, 12.886], [4.517, 0.299, 11.596], [7.141, 2.443, 9.916], [7.843, 4.937, 9.204], [9.776, 2.42, 5.691], [7.284, 8.173, 10.49], [1.525, 8.392, 9.313], [1.421, 3.504, 6.856], [3.222, 7.095, 7.892], [9.104, 3.637, 11.08], [3.409, 7.758, 6.414], [8.639, 8.682, 8.022], [5.258, 3.97, 12.132], [4.869, 7.239, 5.905], [3.553, 8.126, 10.883], [10.0, 7.893, 5.792], [8.78, 8.806, 6.373], [3.155, 9.316, 13.167], [7.026, 10.352, 9.228], [6.614, 4.593, 11.5], [1.688, 2.808, 12.382], [4.702, 4.558, 13.551], [1.723, 3.246, 10.834], [5.224, 0.85, 7.245], [3.758, 9.966, 8.931], [0.224, 2.149, 12.569], [4.071, 4.358, 11.088], [0.204, 5.249, 5.436], [0.657, 6.54, 7.674], [2.755, 9.22, 9.969], [5.748, 2.313, 6.724], [9.136, 1.027, 10.601], [5.807, 0.428, 19.58], [6.403, 2.599, 21.864], [7.917, 2.574, 25.558], [1.224, 1.04, 19.882], [4.703, 9.572, 18.397], [2.596, 6.206, 19.381], [5.087, 7.798, 21.389], [4.406, 2.884, 15.745], [3.015, 0.195, 18.39], [2.667, 6.078, 25.552], [10.19, 7.535, 21.435], [10.358, 2.577, 25.501], [6.729, 6.27, 17.449], [7.919, 6.072, 25.554], [2.66, 9.578, 25.556], [10.312, 7.829, 23.545], [9.063, 7.826, 25.131], [1.354, 6.297, 17.564], [6.476, 9.574, 24.031], [0.894, 2.587, 21.972], [9.064, 0.823, 25.133], [9.042, 5.673, 21.423], [7.589, 4.32, 23.742], [2.671, 5.182, 15.362], [5.828, 8.238, 19.585], [3.81, 0.825, 25.131], [5.062, 0.824, 23.547], [7.592, 0.821, 23.745], [2.42, 2.8, 19.242], [5.063, 7.823, 23.544], [3.81, 7.826, 25.128], [3.813, 4.326, 25.133], [10.396, 0.907, 21.386], [6.302, 9.611, 21.877], [8.648, 0.566, 20.691], [1.227, 6.078, 24.025], [7.453, 9.647, 20.052], [3.607, 4.508, 18.63], [6.477, 6.072, 24.03], [7.59, 7.825, 23.743], [5.062, 4.324, 23.548], [10.314, 0.825, 23.546], [0.753, 9.543, 21.684], [10.359, 6.078, 25.498], [0.97, 4.679, 16.322], [8.608, 8.201, 20.608], [3.769, 2.216, 20.548], [2.34, 7.829, 23.737], [2.342, 0.828, 23.74], [10.187, 6.21, 15.614], [6.476, 2.571, 24.031], [7.297, 4.455, 21.295], [1.224, 9.578, 24.026], [7.028, 4.348, 19.409], [5.073, 1.01, 21.337], [10.354, 9.578, 25.501], [1.227, 2.577, 24.028], [2.665, 2.578, 25.557], [1.064, 6.057, 21.984], [9.08, 3.235, 20.566], [9.514, 4.277, 17.696], [6.321, 6.136, 21.869], [5.101, 9.574, 25.499], [9.064, 4.322, 25.129], [5.107, 2.574, 25.505], [5.109, 6.078, 25.504], [7.912, 9.574, 25.564], [2.341, 4.327, 23.742], [3.64, 6.586, 20.952], [0.11, 4.378, 21.446], [10.313, 4.323, 23.543], [2.035, 9.525, 19.825], [0.292, 8.763, 15.886], [0.513, 9.409, 18.286], [3.197, 8.115, 18.683], [0.99, 7.537, 19.877], [9.022, 1.221, 15.548], [4.43, 1.166, 15.54], [5.396, 8.505, 16.7], [7.242, 2.482, 17.787], [9.135, 7.37, 17.791], [5.437, 0.611, 14.098], [7.594, 9.369, 17.986], [7.082, 7.929, 16.963], [8.122, 7.9, 12.942], [3.77, 9.64, 20.949], [1.604, 2.942, 17.318], [0.226, 7.818, 17.351], [7.925, 7.831, 15.442], [9.245, 6.689, 13.997], [0.103, 6.854, 13.014], [5.657, 4.228, 17.456], [1.375, 4.401, 19.864], [7.35, 3.429, 15.388], [0.719, 0.712, 16.796], [2.79, 0.576, 15.513], [8.618, 5.122, 13.673], [10.347, 3.481, 15.087], [5.256, 0.574, 16.947], [8.744, 2.713, 14.702], [8.663, 3.066, 18.638]]}, "structure_after_r2SCAN": {"cell_angstrom": [10.5, 10.5, 31.0], "elements": "Si Si O O O O Si Si O Si Si Si O O Si O O O O O Si Si Si O Si Si O O Si Si O Si O O O O O Si Si O O O O O O O O O O O Si O Si O O O Si O O O Si O O O O O O O O Si Si O O O O O Hf Hf Hf O O O Hf O O O O O Hf O Hf O Hf O O O O Hf O O Hf O Hf Hf Hf O O Hf Hf O Hf O O O O O Hf O O O O O Hf Hf Hf O Hf O Hf O O O O O O Hf O O O O O Hf O Hf O O O O O Mo O O O O O Mo O O O Mo O Mo O La O O La O O O O Mo Mo", "tags": "11101110100010000010101010011111000100001110011001001010010111100110010111211111121212222121212112221222111211222212111221212112221111222222112111111111111111111111111111111", "positions_angstrom": [[3.037, 0.188, 12.249], [8.014, 1.15, 9.406], [2.048, 5.752, 9.832], [2.651, 1.291, 7.432], [2.104, 10.367, 10.964], [6.966, 10.269, 12.194], [3.891, 8.041, 12.496], [8.625, 1.405, 6.323], [8.333, 2.042, 13.1], [2.862, 2.906, 7.363], [1.826, 6.92, 8.716], [10.411, 3.842, 6.273], [3.286, 6.702, 13.168], [6.499, 3.457, 7.596], [7.624, 4.631, 7.64], [4.256, 3.054, 6.441], [7.015, 5.874, 6.816], [8.949, 10.359, 5.9], [5.51, 8.092, 12.588], [7.37, 8.236, 5.774], [5.805, 0.854, 12.538], [3.783, 0.12, 7.47], [2.735, 4.319, 10.163], [3.461, 9.398, 6.439], [6.987, 8.598, 12.074], [7.291, 8.768, 8.981], [8.755, 1.414, 7.966], [9.914, 1.979, 18.537], [9.311, 2.194, 11.793], [7.626, 3.942, 10.438], [5.708, 2.453, 12.304], [3.223, 5.23, 13.861], [2.096, 7.242, 5.569], [6.136, 8.044, 8.091], [7.091, 1.838, 5.837], [2.112, 4.208, 13.209], [9.135, 4.276, 7.186], [0.604, 6.722, 6.057], [6.324, 7.329, 6.627], [3.176, 3.6, 8.821], [2.614, 1.614, 12.897], [4.538, 0.35, 11.674], [7.141, 2.448, 9.905], [7.843, 4.937, 9.204], [9.776, 2.42, 5.691], [7.296, 8.19, 10.5], [1.535, 8.396, 9.317], [1.421, 3.504, 6.856], [3.222, 7.095, 7.892], [9.062, 3.645, 11.125], [3.409, 7.758, 6.414], [8.639, 8.682, 8.022], [5.26, 4.0, 12.124], [4.869, 7.239, 5.905], [3.554, 8.159, 10.904], [10.0, 7.893, 5.792], [8.78, 8.806, 6.373], [3.154, 9.358, 13.193], [7.026, 10.352, 9.228], [6.595, 4.64, 11.471], [1.691, 2.876, 12.426], [4.714, 4.587, 13.542], [1.706, 3.275, 10.865], [5.224, 0.85, 7.245], [3.758, 9.966, 8.931], [0.19, 2.292, 12.669], [4.06, 4.357, 11.086], [0.204, 5.249, 5.436], [0.657, 6.54, 7.674], [2.754, 9.237, 9.984], [5.748, 2.313, 6.724], [9.142, 1.059, 10.628], [6.047, 0.686, 19.746], [6.667, 2.945, 22.056], [8.152, 2.932, 25.76], [1.521, 1.392, 20.108], [4.994, 9.806, 18.522], [2.867, 6.466, 19.585], [5.303, 8.149, 21.608], [4.844, 3.146, 15.912], [3.297, 0.458, 18.574], [2.902, 6.436, 25.754], [10.436, 7.89, 21.631], [10.594, 2.934, 25.703], [7.147, 6.493, 17.489], [8.154, 6.43, 25.755], [2.896, 9.935, 25.757], [10.548, 8.187, 23.746], [9.299, 8.183, 25.332], [1.602, 6.495, 17.779], [6.712, 9.931, 24.232], [1.129, 2.933, 22.176], [9.3, 1.18, 25.335], [9.283, 6.013, 21.641], [7.825, 4.678, 23.943], [2.752, 5.28, 15.401], [6.053, 8.53, 19.795], [4.046, 1.182, 25.333], [5.298, 1.181, 23.748], [7.827, 1.179, 23.947], [2.672, 3.131, 19.464], [5.298, 8.18, 23.746], [4.046, 8.184, 25.33], [4.048, 4.683, 25.334], [10.646, 1.243, 21.576], [6.581, 9.945, 22.065], [8.895, 0.874, 20.89], [1.462, 6.436, 24.227], [7.717, 9.944, 20.22], [3.916, 4.829, 18.865], [6.712, 6.43, 24.232], [7.826, 8.183, 23.945], [5.298, 4.682, 23.75], [10.549, 1.182, 23.747], [0.988, 9.873, 21.872], [10.595, 6.435, 25.7], [1.07, 4.928, 16.457], [8.861, 8.486, 20.758], [4.068, 2.507, 20.714], [2.576, 8.187, 23.938], [2.577, 1.186, 23.941], [10.338, 6.273, 15.582], [6.711, 2.928, 24.233], [7.538, 4.825, 21.498], [1.46, 9.936, 24.227], [7.29, 4.704, 19.613], [5.378, 1.339, 21.52], [10.59, 9.936, 25.702], [1.463, 2.935, 24.229], [2.901, 2.935, 25.758], [1.299, 6.42, 22.174], [9.349, 3.562, 20.75], [9.76, 4.569, 17.887], [6.553, 6.484, 22.071], [5.337, 9.931, 25.7], [9.299, 4.68, 25.33], [5.343, 2.931, 25.706], [5.345, 6.435, 25.706], [8.147, 9.932, 25.765], [2.577, 4.685, 23.943], [3.86, 6.935, 21.162], [0.355, 4.726, 21.66], [10.549, 4.681, 23.744], [2.344, 9.881, 20.056], [0.918, 8.936, 16.311], [0.688, 9.815, 18.662], [3.407, 8.418, 18.854], [1.205, 7.826, 19.996], [9.436, 1.154, 15.602], [4.74, 1.435, 15.666], [5.718, 8.676, 16.87], [7.463, 2.794, 18.024], [9.491, 7.687, 17.891], [5.553, 0.743, 14.161], [7.848, 9.61, 18.16], [7.442, 8.179, 17.068], [8.092, 7.905, 12.998], [4.015, 9.953, 21.224], [1.859, 3.226, 17.583], [0.634, 8.147, 17.817], [8.265, 8.131, 15.528], [9.363, 6.794, 14.03], [0.187, 7.127, 13.043], [5.927, 4.542, 17.678], [1.66, 4.739, 20.106], [7.797, 3.369, 15.522], [1.047, 1.01, 17.036], [3.073, 0.962, 15.664], [8.845, 5.209, 13.625], [10.645, 3.492, 15.278], [5.541, 0.741, 17.041], [9.115, 2.638, 14.752], [8.912, 3.367, 18.846]]}, "run_times": ["melt and quench of 2 cells with the learned potential PET-MAD, 64 runs (173 atoms): 2,351 to 5,609 s each on 4 vCPUs (AMD EPYC, Intel Xeon).", "r²SCAN relaxation, 127 runs (173 atoms): 161 to 933 s each on 16 vCPUs (AMD EPYC, Intel Xeon).", "HSE06 single point, 4 runs (173 atoms): 524 to 1,061 s each on 16 vCPUs (AMD EPYC, Intel Xeon)."]}